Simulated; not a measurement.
{"material": "amorphous SiO₂/largely crystalline HfO₂ with an oxide layer of 75% Po and 25% Dy", "family": "dipole layers between amorphous silica and largely crystalline hafnia", "design": {"dopant": "Dy", "codopant": "Po", "share": 75}, "added_cations_1e14_per_cm2": {"Dy": 1.81, "Po": 5.44}, "method": "Learned potentials made this structure. NEP89 quenched the two films, and PET-MAD relaxed them, and then, with every mass set to 25 u, melted the middle of the stack at 5000 K, held it at 3200 K for 4.5 ps, cooled it to 1400 K in 9 ps and then to 100 K, and relaxed it. r²SCAN in our DFT code at 500 eV (PAW, Γ point, dipole correction) then relaxed it for up to 12 steps, towards 0.12 eV/Å. Atoms tagged 0 stayed where the potentials put them, and those tagged 2 moved as one body. The undoped stacks' and crystalline oxides' values were calculated beforehand in our DFT code, with the same PAW files. A threshold shift is the vacuum step of a blank, which is the same stack with a layer of HfO₂, less this stack's. The learned potential is poor for open 4f shells, so it melted Y in place of Dy, and only the DFT relaxation tells the two apart. There Dy is trivalent, with its 4f electrons held in the core, so their levels are left out of the gap.", "check_against_measurements": "This method missed its check: for six elements, differences between mean shifts were 0.32 V off, where 0.25 was allowed and predicting no change gives 0.44. That supports a large change's direction, and not its size. The other quantities are unchecked. Measured with Dy alone, in other stacks: about −0.25 V from a 1 nm cap, of which an unknown share reached the interface (Van Elshocht et al., Journal of Vacuum Science and Technology B 27, 209, 2009). No measured shift was compared for Po.", "limits": "There is no silicon channel, gate metal or fixed charge, and the layer was put at the interface by hand. The potentials have no explicit long-range electrostatics. PET-MAD's energies favour large dipoles more than r²SCAN's do, so it probably exaggerates differences between layers. The slab's free faces can set its gap. The melt's height is fixed by an assumed volume for each oxide, which the added thickness mostly repeats.", "note": "This is one small glass. Its step scatters from glass to glass by 0.6 to 1.2 V, depending on the layer, so only the mean of many is a prediction. A state's shares are as our DFT code divides it among the atoms, and another division would give other shares.", "caution": "Some of these results are doubtful; see the notes after them.", "zero_of_the_shifts": "The blank only adds HfO₂ to HfO₂, which should shift nothing, yet its vacuum step lies 0.26 ± 0.05 V from that of the stack with no layer, for an unknown cause. So the zero of these shifts is unsure by about that much, and those from the blank were mostly more negative than the measured ones.", "threshold_shift_of_all_cells_V": {"mean": -0.756, "standard_error": 0.068, "cells": 127, "mean_from_the_stack_with_no_layer": -0.495}, "r2SCAN": {"vacuum_step_hafnia_less_silica_eV": -1.043, "slab_gap_eV": 3.566, "highest_filled_state_shares": {"O": 0.95, "Si": 0.0, "Hf": 0.05, "Po": 0.0, "Dy": 0.0}, "lowest_empty_state_shares": {"O": 0.45, "Si": 0.02, "Hf": 0.03, "Po": 0.49, "Dy": 0.0}, "threshold_shift_V": -0.811, "largest_force_left_eV_per_angstrom": 0.245, "dopants": {"Dy": {"effective_coordination_number": 5.41, "oxygen_bond_angstrom": 2.289, "share_of_its_oxygens_on_Si": 0.08, "share_of_its_oxygens_on_Hf": 0.83}, "Po": {"effective_coordination_number": 3.7, "oxygen_bond_angstrom": 2.075, "share_of_its_oxygens_on_Si": 0.48, "share_of_its_oxygens_on_Hf": 0.52}}, "Si_O_Si_bridges": 38, "oxygens_on_one_Si": 20, "O_O_bonds": 0}, "structure_from_the_learned_potentials": {"cell_angstrom": [10.5, 10.5, 30.0], "elements": "O O O O O O O O O O Si O O Si O Si O Si Si Si O O Si O Si Si O O O O O O O O O Si Si Si Si O O O O Si Si Si Si O O O O O O Si O Si Si Si O Si Si O O O Si O O O O O O O Hf O O Hf O O O Hf Hf O Hf O Hf Hf Hf Hf O Hf O O Hf O O O Hf Hf Hf O O O O O O O O O O O O Hf Hf O Hf Hf O O O Hf O O Hf O O O O O Hf O O O O O O Hf O O Hf O O O O Hf O O Po Po O O Po O O Dy O O O Po O O O O Po Po Dy O O", "tags": "00000010100110011001011100111000000101111111001101010010101110101011111111121122221111221121212211222221111222121122121111112121212212212211222211111111111111111111111", "positions_angstrom": [[5.554, 1.892, 6.425], [6.562, 4.452, 5.916], [10.26, 9.547, 7.862], [0.335, 1.472, 8.981], [4.855, 10.169, 7.789], [3.696, 0.195, 5.448], [1.142, 8.699, 15.033], [0.95, 10.071, 5.535], [2.928, 8.257, 10.609], [6.982, 8.707, 7.89], [5.445, 3.518, 6.719], [3.475, 6.412, 15.376], [5.409, 2.419, 10.917], [2.313, 3.588, 6.352], [0.058, 5.784, 8.127], [3.519, 7.056, 9.68], [6.577, 4.108, 12.618], [0.138, 5.9, 6.513], [1.889, 1.726, 8.584], [6.818, 7.419, 17.119], [4.656, 7.613, 8.694], [2.383, 6.55, 8.644], [10.408, 2.158, 17.091], [7.589, 3.585, 10.06], [2.177, 0.62, 5.908], [10.296, 10.442, 9.19], [7.752, 1.847, 12.051], [10.191, 3.787, 17.004], [8.348, 5.364, 14.348], [8.821, 9.131, 5.831], [3.919, 3.954, 6.261], [5.776, 3.847, 8.309], [0.394, 7.495, 6.163], [2.238, 0.575, 7.517], [6.264, 9.827, 5.649], [7.685, 9.488, 10.618], [7.304, 8.705, 6.276], [3.844, 2.011, 11.09], [1.005, 6.056, 9.343], [0.516, 7.226, 10.337], [8.782, 10.405, 9.811], [3.737, 5.757, 10.661], [7.395, 0.308, 14.688], [2.538, 4.819, 11.3], [7.601, 5.665, 6.359], [6.919, 4.729, 9.113], [7.068, 4.394, 14.178], [8.121, 7.928, 10.423], [7.612, 5.646, 7.981], [3.71, 0.818, 12.164], [9.173, 5.46, 5.912], [10.137, 3.504, 13.07], [2.057, 3.175, 7.9], [10.387, 9.056, 6.319], [0.851, 9.836, 10.253], [5.102, 0.3, 6.305], [7.528, 6.658, 11.245], [5.566, 8.991, 8.655], [1.292, 4.744, 10.267], [1.35, 8.488, 10.945], [6.863, 3.0, 11.404], [7.103, 7.134, 5.822], [9.322, 8.245, 14.053], [1.957, 2.213, 5.486], [0.188, 9.082, 13.738], [1.336, 4.87, 6.002], [6.113, 9.584, 10.068], [6.511, 5.848, 10.244], [3.148, 3.38, 11.69], [8.812, 5.658, 11.499], [2.994, 1.647, 9.767], [7.66, 9.78, 12.193], [3.053, 2.716, 20.089], [3.675, 9.864, 17.368], [8.826, 7.096, 20.863], [1.427, 7.186, 23.019], [5.398, 9.739, 20.452], [7.657, 6.051, 17.064], [8.426, 5.82, 24.495], [10.177, 4.521, 24.124], [4.929, 1.937, 23.022], [4.929, 5.818, 24.491], [9.146, 8.404, 19.397], [3.492, 3.097, 18.061], [10.341, 5.55, 20.468], [7.121, 1.628, 16.665], [6.675, 9.77, 24.121], [6.68, 4.524, 24.122], [3.282, 8.096, 19.671], [6.689, 0.687, 20.284], [6.675, 8.297, 22.729], [10.074, 1.794, 18.641], [1.426, 1.935, 23.023], [1.292, 6.928, 20.915], [1.426, 8.626, 24.544], [8.425, 0.568, 24.499], [8.629, 4.589, 17.913], [10.065, 0.927, 20.382], [10.175, 9.772, 24.122], [3.178, 3.047, 22.738], [10.177, 3.047, 22.736], [8.424, 8.627, 24.541], [4.93, 3.377, 24.548], [3.325, 3.815, 15.485], [1.346, 1.606, 16.65], [2.842, 0.961, 19.023], [5.082, 6.739, 20.81], [4.923, 0.568, 24.494], [10.177, 8.297, 22.732], [3.177, 8.298, 22.732], [6.764, 0.663, 18.327], [8.426, 7.185, 23.017], [3.029, 6.017, 20.285], [0.401, 9.635, 19.679], [4.926, 7.186, 23.017], [3.178, 4.521, 24.124], [1.331, 1.852, 20.943], [1.428, 5.816, 24.492], [1.073, 8.467, 12.518], [5.293, 8.133, 19.462], [7.148, 3.325, 17.78], [8.541, 4.572, 19.921], [7.27, 8.726, 13.86], [8.434, 10.01, 20.301], [8.428, 3.378, 24.549], [8.297, 1.967, 20.928], [10.174, 5.768, 22.536], [5.136, 9.249, 14.047], [8.427, 1.935, 23.024], [9.189, 1.493, 16.227], [1.426, 3.375, 24.552], [3.169, 0.519, 22.538], [1.622, 4.415, 20.274], [3.177, 5.77, 22.538], [10.172, 0.519, 22.539], [2.255, 9.515, 18.859], [4.926, 8.626, 24.545], [6.674, 0.52, 22.538], [3.305, 1.342, 16.915], [5.145, 2.116, 20.814], [1.424, 0.567, 24.496], [6.678, 5.769, 22.534], [6.68, 3.048, 22.735], [3.175, 9.773, 24.122], [2.05, 5.477, 12.706], [5.826, 5.11, 14.943], [10.016, 5.447, 13.127], [0.14, 7.417, 16.514], [9.512, 8.766, 17.358], [1.764, 8.191, 17.391], [4.926, 0.777, 13.916], [4.313, 4.4, 20.19], [7.375, 2.971, 14.878], [3.407, 8.676, 15.605], [2.847, 5.831, 18.249], [5.217, 7.27, 17.497], [10.058, 6.401, 18.599], [8.917, 1.596, 13.802], [6.848, 7.164, 12.623], [7.233, 8.107, 18.595], [10.452, 0.132, 13.475], [5.189, 1.632, 16.12], [4.204, 4.886, 17.164], [3.936, 5.046, 13.954], [6.423, 4.223, 20.736], [3.226, 0.387, 14.966], [6.988, 8.244, 15.793]]}, "structure_after_r2SCAN": {"cell_angstrom": [10.5, 10.5, 30.0], "elements": "O O O O O O O O O O Si O O Si O Si O Si Si Si O O Si O Si Si O O O O O O O O O Si Si Si Si O O O O Si Si Si Si O O O O O O Si O Si Si Si O Si Si O O O Si O O O O O O O Hf O O Hf O O O Hf Hf O Hf O Hf Hf Hf Hf O Hf O O Hf O O O Hf Hf Hf O O O O O O O O O O O O Hf Hf O Hf Hf O O O Hf O O Hf O O O O O Hf O O O O O O Hf O O Hf O O O O Hf O O Po Po O O Po O O Dy O O O Po O O O O Po Po Dy O O", "tags": "00000010100110011001011100111000000101111111001101010010101110101011111111121122221111221121212211222221111222121122121111112121212212212211222211111111111111111111111", "positions_angstrom": [[5.554, 1.892, 6.425], [6.562, 4.452, 5.916], [10.26, 9.547, 7.862], [0.335, 1.472, 8.981], [4.855, 10.169, 7.789], [3.696, 0.195, 5.448], [1.132, 8.472, 14.964], [0.95, 10.071, 5.535], [2.937, 8.259, 10.547], [6.982, 8.707, 7.89], [5.445, 3.518, 6.719], [3.878, 6.763, 15.045], [5.458, 2.455, 10.838], [2.313, 3.588, 6.352], [0.058, 5.784, 8.127], [3.538, 7.026, 9.674], [6.671, 4.037, 12.613], [0.138, 5.9, 6.513], [1.889, 1.726, 8.584], [7.327, 7.164, 17.088], [4.656, 7.613, 8.694], [2.416, 6.458, 8.656], [10.701, 1.944, 17.011], [7.647, 3.59, 10.024], [2.177, 0.62, 5.908], [10.296, 10.442, 9.19], [7.76, 1.779, 11.983], [10.587, 3.588, 16.934], [8.514, 5.291, 14.237], [8.821, 9.131, 5.831], [3.919, 3.954, 6.261], [5.776, 3.847, 8.309], [0.394, 7.495, 6.163], [2.238, 0.575, 7.517], [6.264, 9.827, 5.649], [7.678, 9.484, 10.623], [7.304, 8.705, 6.276], [3.905, 2.011, 11.034], [1.011, 6.037, 9.349], [0.508, 7.265, 10.262], [8.787, 10.393, 9.823], [3.766, 5.769, 10.701], [7.513, 0.217, 14.708], [2.602, 4.81, 11.369], [7.601, 5.665, 6.359], [6.919, 4.729, 9.113], [7.246, 4.293, 14.15], [8.082, 7.92, 10.426], [7.612, 5.646, 7.981], [3.885, 0.807, 12.102], [9.173, 5.46, 5.912], [10.124, 3.389, 12.877], [2.057, 3.175, 7.9], [10.387, 9.056, 6.319], [0.852, 9.86, 10.27], [5.102, 0.3, 6.305], [7.506, 6.636, 11.23], [5.566, 8.991, 8.655], [1.282, 4.803, 10.398], [1.369, 8.488, 10.898], [6.92, 2.972, 11.349], [7.103, 7.134, 5.822], [9.322, 8.078, 13.814], [1.957, 2.213, 5.486], [0.199, 8.906, 13.686], [1.336, 4.87, 6.002], [6.113, 9.594, 10.066], [6.474, 5.826, 10.242], [3.203, 3.35, 11.653], [8.8, 5.642, 11.404], [3.02, 1.623, 9.742], [7.666, 9.765, 12.206], [3.538, 2.464, 20.049], [3.959, 9.718, 17.108], [9.328, 6.915, 20.796], [1.931, 6.973, 22.97], [5.937, 9.496, 20.403], [8.443, 6.01, 16.908], [8.93, 5.607, 24.446], [10.681, 4.308, 24.075], [5.433, 1.724, 22.974], [5.433, 5.604, 24.443], [9.636, 8.226, 19.329], [3.674, 2.908, 18.025], [10.843, 5.333, 20.443], [7.371, 1.527, 16.587], [7.179, 9.557, 24.072], [7.183, 4.311, 24.073], [3.84, 7.871, 19.521], [7.163, 0.492, 20.238], [7.179, 8.084, 22.681], [10.395, 1.6, 18.572], [1.93, 1.722, 22.975], [1.792, 6.736, 20.84], [1.929, 8.413, 24.496], [8.929, 0.355, 24.45], [9.07, 4.412, 17.868], [10.548, 0.725, 20.313], [10.679, 9.558, 24.074], [3.682, 2.834, 22.689], [10.681, 2.834, 22.687], [8.928, 8.414, 24.493], [5.434, 3.164, 24.5], [3.486, 4.102, 15.485], [1.624, 1.333, 16.608], [3.378, 0.698, 18.994], [5.573, 6.464, 20.81], [5.427, 0.355, 24.445], [10.681, 8.084, 22.683], [3.681, 8.085, 22.683], [7.09, 0.604, 18.276], [8.93, 6.972, 22.968], [3.51, 5.802, 20.19], [0.899, 9.442, 19.572], [5.43, 6.973, 22.969], [3.682, 4.308, 24.076], [1.811, 1.648, 20.869], [1.931, 5.603, 24.444], [1.167, 8.39, 12.477], [5.853, 7.844, 19.48], [7.495, 3.288, 17.666], [8.998, 4.397, 19.874], [7.325, 8.63, 13.865], [8.913, 9.84, 20.187], [8.932, 3.165, 24.5], [8.789, 1.764, 20.885], [10.678, 5.555, 22.488], [5.245, 9.298, 13.912], [8.931, 1.722, 22.975], [9.44, 1.391, 16.127], [1.93, 3.162, 24.503], [3.673, 0.306, 22.489], [2.116, 4.216, 20.254], [3.681, 5.557, 22.489], [10.676, 0.306, 22.49], [2.755, 9.274, 18.735], [5.43, 8.412, 24.496], [7.178, 0.306, 22.489], [3.601, 1.202, 16.858], [5.623, 1.934, 20.778], [1.928, 0.354, 24.448], [7.182, 5.556, 22.486], [7.183, 2.835, 22.686], [3.679, 9.56, 24.074], [2.223, 5.396, 12.83], [6.043, 4.948, 15.007], [10.074, 5.336, 12.937], [0.571, 7.062, 16.563], [9.937, 8.457, 17.285], [2.168, 8.019, 17.24], [5.146, 0.8, 13.786], [4.814, 4.188, 19.958], [7.63, 2.866, 14.795], [3.345, 8.813, 15.243], [3.288, 5.656, 18.158], [5.918, 6.573, 17.728], [10.604, 6.16, 18.568], [9.015, 1.468, 13.679], [6.811, 7.089, 12.622], [7.718, 7.992, 18.502], [10.515, -0.022, 13.512], [5.425, 1.709, 16.063], [4.648, 4.567, 17.231], [4.196, 5.215, 13.937], [6.897, 4.042, 20.697], [3.432, 0.554, 14.822], [7.087, 8.022, 15.783]]}, "notes_on_the_results": {"known_limit": "Where our DFT code holds a lanthanide's 4f shell in the core, it uses pslibrary's PAW files with an added f projector. That projector was set by agreement with VASP, so a repeat in VASP isn't wholly independent. "}, "run_times": ["melt and quench of 2 cells with the learned potential PET-MAD, 64 runs (167 atoms): 2,096 to 4,806 s each on 4 vCPUs (AMD EPYC, Intel Xeon).", "r²SCAN relaxation in our DFT code, 128 runs (167 atoms): 538 to 2,374 s each on 16 vCPUs (AMD EPYC, Intel Xeon).", "HSE06 single point in our DFT code, 4 runs (167 atoms): 766 to 1,958 s each on 16 vCPUs (AMD EPYC, Intel Xeon)."]}